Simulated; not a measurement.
{"property": "adsorption energy", "adsorbate": "N", "adsorbate_name": "nitrogen atom", "adsorbate_formula": "N", "surface": "bare C54-TiSi₂(001)", "series": ["Adsorption of single atoms on bare C54-TiSi₂(001), changing the element", "Adsorption of NHx on bare C54-TiSi₂(001), changing the number of H", "Adsorption of N on bare silicides and aluminides, changing the compound"], "definition": "The energy of the slab with one adsorbate, less those of the relaxed clean slab and the free adsorbate, so that a negative one means binding. It has no zero-point, thermal or spin–orbit term.", "method": "Plane-wave PAW DFT, with a dipole correction and Gaussian smearing of 0.2 eV, extrapolated to none. r²SCAN+rVV10 relaxed the slabs at a cutoff of 570 eV with a shifted 2×2 mesh, and their energies are single points with a Γ-centred 3×3 mesh. rev-vdW-DF2, vdW-DF2, optB88-vdW and RPBE each relaxed the lowest structure and its references again, with no search of its own (so a looser form may be lower in it) and with the slab scaled to its own lattice, at 510 eV (570 for vdW-DF2 and optB88-vdW). The free adsorbate is in a box, at Γ with 0.01 eV of smearing. The DFT code's cutoffs are the middle of a smooth edge, and its single points have its search for lower electronic states. The slab's runs have no spin, and that with the adsorbate was tested for a magnetic state.", "slab": "The slab was cut from the bulk crystal, with 4 atomic layers. The lowest 2 are held at the bulk's places. Its cell has 32 Ti and 64 Si, and one adsorbate on one side, which is 0.64 per nm².", "search": "The learned potential PET-MAD with D3 and another learned potential proposed poses from 128 starts and 8 further moves. DFT took a few steps in 10 trials, and went on to relax 3. The search didn't look for reactions with the surface or for sites beneath it, which may lie lower. Starts were put in contact, so a barrier may lie between the gas and a structure here.", "known_errors": "This sort of face wasn't checked against measurements. On others r²SCAN+rVV10 mostly bound small adsorbates too strongly, with mean errors of 23% for atoms, radicals and CO on bare metals, 31% for other molecules there and 41% on bare conducting compounds. Against the RPA on its own structures, on Cu, Ru, Mo and TiN, r²SCAN+rVV10 bound molecules more strongly by 0.42 eV on average (44%, in 38 cases), and atoms and radicals by 0.45 eV (12%, in 17). rev-vdW-DF2 did so by 21% and 13%. In 70 random cases, two searches that were at least as thorough as this one differed by over 0.05 eV in five (by up to 1.2 eV, or about 50%), and in a sixth only one of them found a minimum with the molecule whole. So a lower structure is missed in a few per cent or more. In 25 cases, 1.3 to 2 times the area moved the energy by 0.02 eV on average (1%), and 0.19 at most. On ten metallic faces two more held layers moved CO's and O's energies by 0.06 eV on average (2%), and by 0.13 at most.", "notes": ["This four-layer slab takes a slight (2×1) distortion, which is calculated and not a measured one.", "The energies here count from a higher, metastable form."], "doubts": ["Some of these results are doubtful; see the notes after them."], "adsorption_energy_eV": {"r²SCAN+rVV10": -6.68, "rev-vdW-DF2": -6.87, "vdW-DF2": null, "optB88-vdW": -6.85, "RPBE": -6.35}, "why_null": {"vdW-DF2": "The slab doesn't keep its form in that functional, where atoms of the clean one moved by up to 1.4 Å."}, "the_same_from_half_of_N2_eV": {"r²SCAN+rVV10": -1.88, "rev-vdW-DF2": -1.71, "vdW-DF2": null, "optB88-vdW": -1.75, "RPBE": -1.29}, "in_r²SCAN+rVV10": {"geometry": {"about": "A bond here is a distance within 0.4 Å of the sum of two covalent radii, or 0.3 Å with H.", "binding": "It is bonded to 2 Si and 2 Ti of the surface.", "bonds_to_the_surface": {"adsorbate N to surface Si": {"ang": [1.75, 1.75], "bond_index_ICOBI": [0.87, 0.87]}, "adsorbate N to surface Ti": {"ang": [2.28, 2.48], "bond_index_ICOBI": [0.4, 0.27]}}, "height_of_its_lowest_N_over_the_outermost_Si_and_Ti_ang": 0.82, "largest_move_in_the_slab_but_for_H_ang": {"Si": 0.21}, "shortest_distance_to_its_periodic_images_ang": 12.55}, "parts_of_the_energy_eV": {"straining_the_slab": 0.16, "joining_the_two_in_those_shapes": -6.84}, "rVV10's_term_within_the_whole_eV": -0.09, "bader_charges_e": {"net_on_the_adsorbate's_atoms": -2.19, "at_its_closest_bonds_before_and_after": {"surface Si": [-0.66, 0.36], "surface Ti": [1.23, 1.3]}}, "work_function_clean_and_covered_eV": [3.84, 3.92], "d_band_centre_of_the_clean_site_from_the_fermi_level_eV": {"Ti": 0.96}, "moments_muB": {"free_adsorbate": 3.0, "clean_slab": 0.0, "slab_with_the_adsorbate": 0.0, "of_which_on_the_adsorbate_by_hirshfeld": 0.0}, "vibrations": {"about": "Harmonic and unscaled. The slab is fixed but for atoms bonded to the adsorbate (unless 6.5 or more times as heavy as their partner), so some modes are partly the slab's. The zero-point change is with all of it fixed. The adsorbed list has only modes with over 12% of their kinetic energy on the adsorbate. Modes against the surface are rough, and those under 100 cm⁻¹ aren't listed.", "adsorbed_per_cm": [817], "change_of_zero_point_energy_on_adsorption_eV": 0.09}, "other_relaxed_structures": [{"binding": "It is bonded to 2 Si and 2 Ti of the surface.", "closest_bonds": ["adsorbate N to surface Si, 1.75 Å", "adsorbate N to surface Si, 1.75 Å"], "energy_from_the_same_zero_eV": -6.52}, {"binding": "It is bonded to 2 Si and 3 Ti of the surface.", "closest_bonds": ["adsorbate N to surface Si, 1.75 Å", "adsorbate N to surface Si, 1.75 Å"], "energy_from_the_same_zero_eV": -6.45}], "structure": {"about": "In Å, from the slab's nearest atom, with z along the outward normal.", "cell_ang": [[12.547, 0.0, 0.0], [-1.763, 12.492, 0.0], [0.0, 0.0, 23.0]], "adsorbate": ["N 1.16 0.96 0.89"], "nearest_atoms_of_the_slab": ["Si 0.00 0.00 0.00", "Si 2.16 2.17 0.10", "Ti 2.71 -0.49 0.04", "Ti -0.59 2.52 0.06", "Si 2.44 0.76 -2.09", "Si -0.19 1.24 -2.09", "Si 4.67 1.37 0.13", "Si 1.18 4.56 0.12", "Ti 0.67 -1.40 -2.03", "Si -2.47 0.20 0.08", "Ti 1.59 3.31 -2.09"]}}, "as_the_other_functionals_relaxed_it": {"rev-vdW-DF2": {"lattice_longer_by_percent": 0.6, "bond_from_its_N_to_Si_ang": 1.76}, "optB88-vdW": {"lattice_longer_by_percent": 1.0, "bond_from_its_N_to_Si_ang": 1.76}, "RPBE": {"lattice_longer_by_percent": 1.3, "bond_from_its_N_to_Si_ang": 1.77}}, "orbital_levels_from_the_vacuum_eV": {"about": "An empty level within 1.2 eV of the vacuum is left out.", "r²SCAN+rVV10": {"free_adsorbate": {"highest_filled": -8.85, "lowest_empty": -3.11}}}, "notes_on_the_results": {"doubts": ["In rev-vdW-DF2 an atom of the slab far from the adsorbate moved by 0.3 Å, so that value may depend on the size of the cell, and compare two forms of the slab.", "In optB88-vdW an atom of the slab far from the adsorbate moved by 0.3 Å, so that value may depend on the size of the cell, and compare two forms of the slab.", "In RPBE an atom of the slab far from the adsorbate moved by 0.3 Å, so that value may depend on the size of the cell, and compare two forms of the slab."]}, "runs_below": "They are those on the slab with its adsorbate, and any that ran out of memory. The references' had like inputs, and are left out with their warnings. The first steps were stopped after six on purpose, which the DFT code can call a failure.", "run_times": ["relaxations with a learned potential, and not DFT (97 atoms): 12 s on one shared H100.", "search for poses with the learned potential PET-MAD-S 1.6.0 and D3 (97 atoms): 427 s on 16 vCPUs (Intel Xeon).", "r²SCAN+rVV10 first steps from several poses in the DFT code, 3 runs (97 atoms): 255 to 758 s each on 8 vCPUs (AMD EPYC).", "r²SCAN+rVV10 relaxation (97 atoms): 109 s on 8 vCPUs (AMD EPYC).", "r²SCAN+rVV10 forces at displaced structures, for vibrations, in the DFT code (97 atoms): 1,356 s on 8 vCPUs (AMD EPYC).", "r²SCAN+rVV10 single point (97 atoms): 1,113 s on 16 vCPUs (AMD EPYC).", "r²SCAN+rVV10 single point, 2 runs (97 atoms): 242 to 337 s each on 8 vCPUs (AMD EPYC).", "run in the DFT code that needed more memory: 457 s on 8 vCPUs (AMD EPYC).", "rev-vdW-DF2 relaxation (97 atoms): 162 s on 8 vCPUs (AMD EPYC).", "rev-vdW-DF2 single point (97 atoms): 81 s on 8 vCPUs (AMD EPYC).", "vdW-DF2 relaxation (97 atoms): 467 s on 8 vCPUs (AMD EPYC).", "vdW-DF2 single point (97 atoms): 168 s on 8 vCPUs (AMD EPYC).", "optB88-vdW relaxation (97 atoms): 190 s on 8 vCPUs (AMD EPYC).", "optB88-vdW single point (97 atoms): 92 s on 8 vCPUs (AMD EPYC).", "RPBE relaxation (97 atoms): 112 s on 8 vCPUs (AMD EPYC).", "RPBE single point (97 atoms): 71 s on 8 vCPUs (AMD EPYC)."]}